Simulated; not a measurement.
{"fragment": "AlI4", "formula": "AlI4", "face": "θ-CuAl₂(101)", "about": "Part of a network of reactions for the thermal atomic layer deposition of CuAl2 on itself. The slab was cut from the crystal at rev-vdW-DF2's lattice (a = 6.044, c = 4.870 Å), and is 6.3 Å thick, with its lowest 42% of atoms held and Al and Cu outermost. In rev-vdW-DF2 its surface energy is 20% above that of the lowest face that was tried, (001), at chemical potentials midway between those of the film's equilibria with its two neighbouring solids. In rev-vdW-DF2's tests of this slab with Cl, CO and an adatom, a finer k-mesh than the energies' moved an energy of adsorption by up to 0.03 eV (2.5%), a wider cell (where the site was the same) by 0.01 eV (1.1%), and more held layers by 0.11 eV (10.4%), where the percentages are of those energies' mean size. By rev-vdW-DF2's static energies this ending would take up more Al even at the film's Al-poor limit, so a lone fragment here binds to a face that would probably be partly covered. The film is taken to be this form of the crystal, though it may grow in another, or be amorphous.", "method": "Plane-wave PAW DFT. rev-vdW-DF2 made the structures and vibrations, from starts that learned potentials proposed, and r²SCAN+rVV10, optB88-vdW and RPBE are single points on those structures. optB88-vdW is close kin to rev-vdW-DF2, so their agreement shows little, and RPBE has no dispersion, so it binds large fragments too weakly. A star marks what is adsorbed. Each fragment is alone in its cell on a clean face, where a film that grows is crowded and rough. Energies are electronic, with no zero-point energy unless they say so. The slab is Al48Cu24, with its lowest 30 atoms held, in a cell of 1.41 nm² by 25 Å, with a dipole correction. Its k-mesh is 2×2 shifted for structures and 3×3 shifted for energies, which are extrapolated from a Gaussian smearing of 0.2 eV. Each energy had a search for lower electronic states. rev-vdW-DF2's also tested for a magnet, and the other methods have spin only where it found one. Free molecules and solids were relaxed in rev-vdW-DF2 too, in cells and meshes of their own, and each method has one cutoff for them and the slab. Atoms count as bonded within 1.22 times the sum of their covalent radii plus 0.1 Å, and hollows of different stacking aren't told apart. Wavenumbers are with the slab held still, so by the reduced mass the stretch of a bond to one of its atoms is too low, by up to about half where that atom is much the lighter.", "search": "The learned potential PET-MAD relaxed 112 starts, which were made by docking it at random sites. It then tried 96 changes to the lowest. Another learned potential relaxed 144 more starts. DFT relaxed 5 of the proposed structures.", "known_errors": ["Against 9 binding energies of H, O and small molecules on Ru, Rh and Ir, derived from measurements, the mean absolute error was 0.33 eV (29% of the mean size) in rev-vdW-DF2, 0.49 (43%) in r²SCAN+rVV10, 0.33 (29%) in optB88-vdW and 0.29 (25%) in RPBE. In rev-vdW-DF2, all of them were too strong. RPBE's error is mostly that of NH₃ and two alkanes, which it binds too weakly or not at all. In rev-vdW-DF2, 7 differences between them of over 0.2 eV (0.61 on average) were 25% off, and 100% had the right sign. So rev-vdW-DF2 missed our pass mark (0.2 eV and 25%, with differences under 50% off and 85% right in sign). Trends between faces are barely tested. No measured case had a halogen, a precursor or a large ligand, or was on Mo or a compound.", "In all 26 whole reactions that were checked against tabulated enthalpies (of metal halides, carbonyls and RuO₄), all four methods put the way from the gaseous precursor to the film too far uphill, by a mean 1.6 to 1.9 eV a molecule (47% to 57% of the mean size). Their spread doesn't show this error, and how it's shared among the steps is unknown.", "A random 75 early fragments were searched again, about three times as hard and from another seed. In rev-vdW-DF2 that found a state over 0.1 eV lower (3% of a mean formation energy) in 6 of them, by at most 0.8 eV. The larger ones among them had had about 50 to 65 starts on PET-MAD, where later ones have 112."], "first_starts_that_became_something_else_on_PET-MAD": {"AlI3* + I*": 45, "AlI2* + 2 I*": 21, "AlI* + 3 I*": 12, "Al* + 4 I*": 1}, "formation_energy_eV": {"reaction": "Al(solid) + 4 HI(g) → AlI4* + 2 H2(g)", "rev-vdW-DF2": -5.49, "r²SCAN+rVV10": -5.7, "optB88-vdW": -5.85, "RPBE": -4.11, "range": "1.74 eV, 33% of their mean size (0.36 eV without RPBE)", "signs": "agree"}, "in_rev-vdW-DF2": {"bonded": "I to 1 Al; I to 1 Cu", "bonds_to_the_slab_Å": {"I3–Al(s)": [3.09], "I4–Cu(s)": [2.78]}, "own_bonds_Å": {"Al1–I2": 2.49, "Al1–I3": 2.61, "Al1–I4": 2.63, "Al1–I5": 2.57}, "bader_charge_e": -0.6, "bader_charges_e": {"Al1": 2.05, "I2": -0.69, "I3": -0.68, "I4": -0.59, "I5": -0.69}, "work_function_eV": {"clean": 4.6, "with_it": 4.94}, "d_band_centre_of_the_bonded_atoms_when_clean_eV": -3.3, "largest_move_of_a_slab_atom_Å": 0.55, "wavenumbers_cm-1": "12 14 18 27 31 40 53 57 72 77 78 133 266 305 377", "poses_and_their_eV_above_it_on_the_structures_mesh": [["I to 1 Al; I to 1 Cu (×2)", -0.01], ["I to 1 Al; I to 1 Cu", 0.0], ["I to 1 Al; I to 1 Al and 1 Cu", 0.03], ["I to 1 Al and 1 Cu; I to 1 Al", 0.04]], "structure_Å": "Al1 0.00 0.00 3.49; I2 -0.41 0.00 5.94; I3 -0.04 2.39 2.45; I4 -2.05 -1.03 2.19; I5 2.15 -1.21 2.79; Al(s) -1.75 1.55 0.02; Cu(s) -0.74 -0.98 -0.26"}, "run_times": ["a search for a fragment's poses with the learned potential PET-MAD (77 atoms): 647 s on 16 vCPUs (Intel Xeon).", "relaxations with a learned potential, and not DFT (77 atoms): 33 s on one shared H100.", "rev-vdW-DF2 relaxation of a slab, 6 runs (72 to 77 atoms): 53 to 313 s each on 16 vCPUs (AMD EPYC, Intel Xeon).", "rev-vdW-DF2 single point on a slab, with a search for lower electronic states, 4 runs (72 to 77 atoms): 18 to 329 s each on 16 vCPUs (AMD EPYC, Intel Xeon).", "r²SCAN+rVV10 single point on a slab, with a search for lower electronic states, 2 runs (72 to 77 atoms): 156 to 322 s each on 16 vCPUs (AMD EPYC, Intel Xeon).", "optB88-vdW single point on a slab, with a search for lower electronic states, 2 runs (72 to 77 atoms): 32 to 86 s each on 16 vCPUs (Intel Xeon).", "RPBE single point on a slab, with a search for lower electronic states, 2 runs (72 to 77 atoms): 27 to 62 s each on 16 vCPUs (AMD EPYC, Intel Xeon).", "rev-vdW-DF2 force constants of an adsorbate by finite differences in the DFT code (77 atoms): 432 s on 16 vCPUs (AMD EPYC)."]}